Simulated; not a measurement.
{"formula": "TlPSe2S", "space_group": "Immm", "property": "orbital make-up of the electronic states", "method": {"name": "r²SCAN+rVV10, with Löwdin's projections of the states", "program": "our DFT code", "known_error": "In our tests on 61 crystals, our DFT code and VASP agreed within 0.05 eV on a centre and 1 point on a share nine times in ten, but another choice of orbitals often changes a share by 10 to 60% of itself, and typically moves a centre by 0.1 eV, or by 0.3 for an early metal's d and 0.7 for a metal's p."}, "notes": ["Our DFT code projects the states on free atoms' orbitals, made orthogonal by Löwdin's method, and our own script averages over energy, so counts and shares are approximate.", "A shell's centre is the mean energy of the middle 80% of its filled states, over all its element's atoms, and its marks are the means around their 10% and 90% points. Its count includes its share of the bonds, so a formally empty shell has one too.", "Energies are from the valence-band top, and states are counted down to −17 eV. A shell may have gaps between its marks, so its centre is a mean and needn't be a level. Weight in a distant band can pull a mark far out, and the centre too.", "The shares of the highest filled and the lowest empty state are means over any states that are degenerate with them. Those within 0.3 eV can differ, since a flatter band nearby can outweigh that state.", "The rest of the states lies in shells that aren't named, such as most elements' outer s, or in no orbital, as between the atoms.", "These states are calculated without spin–orbit coupling, which would split Se 4p and Tl 6p.", "The remaining notes are on the crystal's structure and ground state.", "The gap in r²SCAN+rVV10 is typically 20 to 30% too narrow, by our tests."], "values": {"filled_shells": {"Tl 6s": {"electrons_per_atom": 1.9, "centre_eV": -4.17, "lower_mark_eV": -5.6, "upper_mark_eV": -1.1}, "Tl 6p": {"electrons_per_atom": 0.9, "centre_eV": null, "lower_mark_eV": null, "upper_mark_eV": -1.1}, "P 3p": {"electrons_per_atom": 2.9, "centre_eV": null, "lower_mark_eV": null, "upper_mark_eV": -3.4}, "Se 4p": {"electrons_per_atom": 4.4, "centre_eV": -2.0, "lower_mark_eV": -5.7, "upper_mark_eV": -0.4}, "S 3p": {"electrons_per_atom": 4.3, "centre_eV": -3.74, "lower_mark_eV": -7.7, "upper_mark_eV": -1.1}}, "shares_within_0.3_eV_of_the_valence_band_top_percent": {"Se 4p": 85, "S 3p": 8, "Tl 6s": 3, "Tl 6p": 1, "P 3p": 1, "the rest": 2}, "shares_within_0.3_eV_of_the_conduction_band_bottom_percent": {"S 3p": 36, "Se 4p": 17, "P 3p": 15, "Tl 6p": 1, "the rest": 31}, "shares_of_the_highest_filled_state_percent": {"Se 4p": 89, "S 3p": 9, "Tl 6p": 1, "the rest": 1}, "shares_of_the_lowest_empty_state_percent": {"S 3p": 39, "Se 4p": 19, "P 3p": 7, "the rest": 34}}, "structure": {"cell": {"a": 7.133, "b": 8.004, "c": 9.205}, "sites": [["Tl", "4g", 0, 0.2636, 0], ["P", "4i", 0, 0, 0.3395], ["Se", "8m", 0.2532, 0, 0.2162], ["S", "4h", 0, 0.1943, 0.5]], "relaxed_in": "r²SCAN+rVV10", "starting_structure": "a calculated one, made by putting other elements into a structure from the Materials Project or the Crystallography Open Database and relaxing it with the learned potential PET-OMat"}, "ground_state": {"method": "r²SCAN+rVV10", "program": "our DFT code", "energy_above_hull_meV_per_atom": 7, "magnetic_order": "none"}, "notes_on_the_results": {"notes": ["Part of Tl 6p lies far down, among the s bands, which pull its lower mark down to −13.2 eV, and can pull its centre too, which comes out at −3.68 eV, so neither is given as a value.", "Part of P 3p lies far down, among the s bands, which pull its lower mark down to −13.5 eV, and can pull its centre too, which comes out at −7.13 eV, so neither is given as a value."]}, "run_times": {"this_property": ["Our DFT code, r²SCAN+rVV10 single point with density of states (10 atoms, 5×5×5 k-mesh, 11×11×11 k-mesh for the density of states): 32 s on 16 vCPUs (Intel Xeon)."]}}